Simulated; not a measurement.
{"material": "amorphous Y₀.₉Hf₀.₁O₁.₁₃N₀.₂₈ on GaN", "family": "amorphous insulators on GaN and silicon carbide", "design": {"channel": "GaN", "host": "Y", "guest": "Hf", "share": 0.1, "nitrogen": 0.2}, "what": "one periodic stack of partly crystallised Y₀.₉Hf₀.₁O₁.₁₃N₀.₂₈ and GaN(0001), with two interfaces", "formula": "Ga120Hf4Y40H18N134O56", "method": "Quenched from the melt with the learned potential PET-MAD, and partly relaxed in r²SCAN with the channel's inner planes held. The barriers use this stack's line-up, HSE06 edges for the channel, and dielectric-dependent PBE0 edges for the vibrating glass. The channel is two mirrored halves, whose backs are capped with hydrogen and face each other across a gap.", "check_against_measurements": {"summary": "Barriers for holes were compared with 18 photoemission values from three groups, mostly of simple oxides on GaN. A change of insulator within one group's values was 0.63 eV off, against 1.03 eV for predicting no change, but among the metal oxides alone it was hardly better than predicting no change. Barriers for electrons failed the same check (1.6 eV off, no better than no change), and oxynitrides, the interface's own dipole and the other properties are unchecked.", "properties": {"barrier for holes": {"bar": "missed, with an error in a change of 0.63 eV, where 0.5 was allowed and predicting no change gives 1.03", "least_change_taken_as_resolved": "0.65 eV"}}, "failed": {"barrier for electrons": "an error in a change of 1.63 eV, against a bar of 0.50 and 1.60 for predicting no change"}}, "known_limit": "Against 12 measured cases on GaN and SiC, ten of this method's conduction edges were within about 0.8 eV, as often high as low. MgO's was about 3 eV too low, and that of an oxide of Al and Ti 1.5 eV too high. So a change in the barrier for electrons between insulators was no better than predicting none.", "caveats": ["By our own rule, a cell is partly crystallised if its cations' strongest Bragg peak is over half a perfect crystal's. Glassy ones have 0.15 to 0.4 of it, and some lie between.", "The hybrid's gaps of these glasses can miss those of real films by about 2 eV either way. Silica's is 9.9 eV against a measured 8.9 (Afanas'ev and Stesmans, 2000), and MgO's barriers on GaN are 2.3 eV for holes and 0.1 for electrons, against a measured 1.2 and 2.8 (Supardan and colleagues, 2019)."], "quench_ps": 13.8, "partly_crystallised": true, "strongest_bragg_peak_of_the_cations": 0.58, "barriers_ev": {"electrons": 1.031, "holes": -0.234}, "r2scan_gap_at_one_k_point_ev": 1.647, "largest_force_left_ev_angstrom": 0.104, "structure_from_learned_potential": {"lattice_angstrom": [[9.567, 5.524, 0.0], [-9.567, 5.524, 0.0], [0.0, 0.0, 47.623]], "sites_fractional": [["Ga", 0.0027, 0.4996, 0.5885], ["Ga", 0.1663, 0.8317, 0.5917], ["Ga", 0.972, 0.9798, 0.5896], ["Ga", 0.1647, 0.323, 0.5898], ["Ga", 0.337, 0.6658, 0.5825], ["Ga", 0.3222, 0.1523, 0.5905], ["Ga", 0.4947, 0.4961, 0.5899], ["Ga", 0.689, 0.8411, 0.5892], ["Ga", 0.5081, 0.0053, 0.5918], ["Ga", 0.6701, 0.3533, 0.5879], ["Ga", 0.8261, 0.6397, 0.5883], ["Ga", 0.8357, 0.1759, 0.5903], ["N", 0.171, 0.6692, 0.576], ["N", 0.3359, 0.9938, 0.5769], ["N", 0.1538, 0.1502, 0.5769], ["N", 0.3287, 0.4945, 0.5752], ["N", 0.5096, 0.8346, 0.5784], ["N", 0.4879, 0.3262, 0.5763], ["N", 0.6659, 0.6621, 0.5762], ["N", 0.8308, 0.0126, 0.5729], ["N", 0.6673, 0.1763, 0.5774], ["N", 0.8431, 0.4951, 0.5711], ["N", 0.9939, 0.8214, 0.5772], ["N", 0.0053, 0.3342, 0.576], ["Ga", 0.1651, 0.6671, 0.5342], ["Ga", 0.3338, 0.9993, 0.5355], ["Ga", 0.1648, 0.164, 0.5354], ["Ga", 0.3326, 0.4974, 0.5339], ["Ga", 0.5036, 0.8361, 0.5348], ["Ga", 0.498, 0.3318, 0.535], ["Ga", 0.6666, 0.666, 0.5349], ["Ga", 0.8339, 0.0025, 0.5334], ["Ga", 0.6676, 0.1686, 0.5356], ["Ga", 0.8344, 0.4997, 0.5322], ["Ga", 0.9995, 0.8318, 0.5354], ["Ga", 0.0002, 0.3329, 0.535], ["N", 0.0, 0.5, 0.5212], ["N", 0.1667, 0.8333, 0.5212], ["N", 0.0, 0.0, 0.5212], ["N", 0.1667, 0.3333, 0.5212], ["N", 0.3333, 0.6667, 0.5212], ["N", 0.3333, 0.1667, 0.5212], ["N", 0.5, 0.5, 0.5212], ["N", 0.6667, 0.8333, 0.5212], ["N", 0.5, 0.0, 0.5212], ["N", 0.6667, 0.3333, 0.5212], ["N", 0.8333, 0.6667, 0.5212], ["N", 0.8333, 0.1667, 0.5212], ["Ga", 0.0, 0.5, 0.4801], ["Ga", 0.1667, 0.8333, 0.4801], ["Ga", 0.0, 0.0, 0.4801], ["Ga", 0.1667, 0.3333, 0.4801], ["Ga", 0.3333, 0.6667, 0.4801], ["Ga", 0.3333, 0.1667, 0.4801], ["Ga", 0.5, 0.5, 0.4801], ["Ga", 0.6667, 0.8333, 0.4801], ["Ga", 0.5, 0.0, 0.4801], ["Ga", 0.6667, 0.3333, 0.4801], ["Ga", 0.8333, 0.6667, 0.4801], ["Ga", 0.8333, 0.1667, 0.4801], ["N", 0.1667, 0.6667, 0.4666], ["N", 0.3333, 1.0, 0.4666], ["N", 0.1667, 0.1667, 0.4666], ["N", 0.3333, 0.5, 0.4666], ["N", 0.5, 0.8333, 0.4666], ["N", 0.5, 0.3333, 0.4666], ["N", 0.6667, 0.6667, 0.4666], ["N", 0.8333, 1.0, 0.4666], ["N", 0.6667, 0.1667, 0.4666], ["N", 0.8333, 0.5, 0.4666], ["N", 0.0, 0.8333, 0.4666], ["N", 1.0, 0.3333, 0.4666], ["Ga", 0.1667, 0.6667, 0.4256], ["Ga", 0.3333, 1.0, 0.4256], ["Ga", 0.1667, 0.1667, 0.4256], ["Ga", 0.3333, 0.5, 0.4256], ["Ga", 0.5, 0.8333, 0.4256], ["Ga", 0.5, 0.3333, 0.4256], ["Ga", 0.6667, 0.6667, 0.4256], ["Ga", 0.8333, 1.0, 0.4256], ["Ga", 0.6667, 0.1667, 0.4256], ["Ga", 0.8333, 0.5, 0.4256], ["Ga", 0.0, 0.8333, 0.4256], ["Ga", 1.0, 0.3333, 0.4256], ["N", 0.0, 0.5, 0.4121], ["N", 0.1667, 0.8333, 0.4121], ["N", 0.0, 0.0, 0.4121], ["N", 0.1667, 0.3333, 0.4121], ["N", 0.3333, 0.6667, 0.4121], ["N", 0.3333, 0.1667, 0.4121], ["N", 0.5, 0.5, 0.4121], ["N", 0.6667, 0.8333, 0.4121], ["N", 0.5, 0.0, 0.4121], ["N", 0.6667, 0.3333, 0.4121], ["N", 0.8333, 0.6667, 0.4121], ["N", 0.8333, 0.1667, 0.4121], ["Ga", 0.0, 0.5, 0.371], ["Ga", 0.1667, 0.8333, 0.371], ["Ga", 0.0, 0.0, 0.371], ["Ga", 0.1667, 0.3333, 0.371], ["Ga", 0.3333, 0.6667, 0.371], ["Ga", 0.3333, 0.1667, 0.371], ["Ga", 0.5, 0.5, 0.371], ["Ga", 0.6667, 0.8333, 0.371], ["Ga", 0.5, 0.0, 0.371], ["Ga", 0.6667, 0.3333, 0.371], ["Ga", 0.8333, 0.6667, 0.371], ["Ga", 0.8333, 0.1667, 0.371], ["N", 0.1667, 0.6667, 0.3576], ["N", 0.3333, 1.0, 0.3576], ["N", 0.1667, 0.1667, 0.3576], ["N", 0.3333, 0.5, 0.3576], ["N", 0.5, 0.8333, 0.3576], ["N", 0.5, 0.3333, 0.3576], ["N", 0.6667, 0.6667, 0.3576], ["N", 0.8333, 1.0, 0.3576], ["N", 0.6667, 0.1667, 0.3576], ["N", 0.8333, 0.5, 0.3576], ["N", 0.0, 0.8333, 0.3576], ["N", 1.0, 0.3333, 0.3576], ["H", 0.3333, 1.0, 0.3362], ["H", 0.1667, 0.1667, 0.3362], ["H", 0.3333, 0.5, 0.3362], ["H", 0.5, 0.8333, 0.3362], ["H", 0.6667, 0.6667, 0.3362], ["H", 0.6667, 0.1667, 0.3362], ["H", 0.8333, 0.5, 0.3362], ["H", 0.0, 0.8333, 0.3362], ["H", 1.0, 0.3333, 0.3362], ["Ga", 0.9864, 0.4919, 0.996], ["Ga", 0.1757, 0.8339, 0.9993], ["Ga", 0.0006, 0.999, 0.9984], ["Ga", 0.1719, 0.3292, 0.9968], ["Ga", 0.3186, 0.6542, 0.9977], ["Ga", 0.3348, 0.1653, 0.0072], ["Ga", 0.5075, 0.5081, 0.0015], ["Ga", 0.6572, 0.8419, 0.0026], ["Ga", 0.5183, 0.9973, 0.003], ["Ga", 0.66, 0.3253, 0.9985], ["Ga", 0.8393, 0.6768, 0.9991], ["Ga", 0.8163, 0.146, 0.9992], ["N", 0.1547, 0.6572, 0.0124], ["N", 0.3455, 0.0019, 0.0134], ["N", 0.1657, 0.1627, 0.0134], ["N", 0.3318, 0.4961, 0.013], ["N", 0.4818, 0.8174, 0.0161], ["N", 0.5003, 0.3348, 0.0137], ["N", 0.673, 0.6787, 0.0139], ["N", 0.8374, 0.9971, 0.0146], ["N", 0.6703, 0.1714, 0.0152], ["N", 0.8249, 0.4987, 0.0118], ["N", 0.0098, 0.8387, 0.0128], ["N", 0.9947, 0.3235, 0.0087], ["Ga", 0.1651, 0.6648, 0.0536], ["Ga", 0.3343, 0.9982, 0.0553], ["Ga", 0.1644, 0.1664, 0.055], ["Ga", 0.3328, 0.5002, 0.0539], ["Ga", 0.497, 0.83, 0.0559], ["Ga", 0.5023, 0.3353, 0.0553], ["Ga", 0.6686, 0.6689, 0.0548], ["Ga", 0.8345, 0.0001, 0.0551], ["Ga", 0.668, 0.1684, 0.0556], ["Ga", 0.833, 0.5002, 0.0534], ["Ga", 0.0012, 0.8342, 0.0539], ["Ga", 0.9994, 0.3325, 0.0526], ["N", 0.0, 0.5, 0.068], ["N", 0.1667, 0.8333, 0.068], ["N", 0.0, 0.0, 0.068], ["N", 0.1667, 0.3333, 0.068], ["N", 0.3333, 0.6667, 0.068], ["N", 0.3333, 0.1667, 0.068], ["N", 0.5, 0.5, 0.068], ["N", 0.6667, 0.8333, 0.068], ["N", 0.5, 0.0, 0.068], ["N", 0.6667, 0.3333, 0.068], ["N", 0.8333, 0.6667, 0.068], ["N", 0.8333, 0.1667, 0.068], ["Ga", 0.0, 0.5, 0.1091], ["Ga", 0.1667, 0.8333, 0.1091], ["Ga", 0.0, 0.0, 0.1091], ["Ga", 0.1667, 0.3333, 0.1091], ["Ga", 0.3333, 0.6667, 0.1091], ["Ga", 0.3333, 0.1667, 0.1091], ["Ga", 0.5, 0.5, 0.1091], ["Ga", 0.6667, 0.8333, 0.1091], ["Ga", 0.5, 0.0, 0.1091], ["Ga", 0.6667, 0.3333, 0.1091], ["Ga", 0.8333, 0.6667, 0.1091], ["Ga", 0.8333, 0.1667, 0.1091], ["N", 0.1667, 0.6667, 0.1225], ["N", 0.3333, 1.0, 0.1225], ["N", 0.1667, 0.1667, 0.1225], ["N", 0.3333, 0.5, 0.1225], ["N", 0.5, 0.8333, 0.1225], ["N", 0.5, 0.3333, 0.1225], ["N", 0.6667, 0.6667, 0.1225], ["N", 0.8333, 1.0, 0.1225], ["N", 0.6667, 0.1667, 0.1225], ["N", 0.8333, 0.5, 0.1225], ["N", 0.0, 0.8333, 0.1225], ["N", 1.0, 0.3333, 0.1225], ["Ga", 0.1667, 0.6667, 0.1636], ["Ga", 0.3333, 1.0, 0.1636], ["Ga", 0.1667, 0.1667, 0.1636], ["Ga", 0.3333, 0.5, 0.1636], ["Ga", 0.5, 0.8333, 0.1636], ["Ga", 0.5, 0.3333, 0.1636], ["Ga", 0.6667, 0.6667, 0.1636], ["Ga", 0.8333, 1.0, 0.1636], ["Ga", 0.6667, 0.1667, 0.1636], ["Ga", 0.8333, 0.5, 0.1636], ["Ga", 0.0, 0.8333, 0.1636], ["Ga", 1.0, 0.3333, 0.1636], ["N", 0.0, 0.5, 0.177], ["N", 0.1667, 0.8333, 0.177], ["N", 0.0, 0.0, 0.177], ["N", 0.1667, 0.3333, 0.177], ["N", 0.3333, 0.6667, 0.177], ["N", 0.3333, 0.1667, 0.177], ["N", 0.5, 0.5, 0.177], ["N", 0.6667, 0.8333, 0.177], ["N", 0.5, 0.0, 0.177], ["N", 0.6667, 0.3333, 0.177], ["N", 0.8333, 0.6667, 0.177], ["N", 0.8333, 0.1667, 0.177], ["Ga", 0.0, 0.5, 0.2181], ["Ga", 0.1667, 0.8333, 0.2181], ["Ga", 0.0, 0.0, 0.2181], ["Ga", 0.1667, 0.3333, 0.2181], ["Ga", 0.3333, 0.6667, 0.2181], ["Ga", 0.3333, 0.1667, 0.2181], ["Ga", 0.5, 0.5, 0.2181], ["Ga", 0.6667, 0.8333, 0.2181], ["Ga", 0.5, 0.0, 0.2181], ["Ga", 0.6667, 0.3333, 0.2181], ["Ga", 0.8333, 0.6667, 0.2181], ["Ga", 0.8333, 0.1667, 0.2181], ["N", 0.1667, 0.6667, 0.2316], ["N", 0.3333, 1.0, 0.2316], ["N", 0.1667, 0.1667, 0.2316], ["N", 0.3333, 0.5, 0.2316], ["N", 0.5, 0.8333, 0.2316], ["N", 0.5, 0.3333, 0.2316], ["N", 0.6667, 0.6667, 0.2316], ["N", 0.8333, 1.0, 0.2316], ["N", 0.6667, 0.1667, 0.2316], ["N", 0.8333, 0.5, 0.2316], ["N", 0.0, 0.8333, 0.2316], ["N", 1.0, 0.3333, 0.2316], ["H", 0.3333, 1.0, 0.253], ["H", 0.1667, 0.1667, 0.253], ["H", 0.3333, 0.5, 0.253], ["H", 0.5, 0.8333, 0.253], ["H", 0.6667, 0.6667, 0.253], ["H", 0.6667, 0.1667, 0.253], ["H", 0.8333, 0.5, 0.253], ["H", 0.0, 0.8333, 0.253], ["H", 1.0, 0.3333, 0.253], ["O", 0.165, 0.8973, 0.6847], ["Y", 0.1168, 0.5654, 0.9292], ["Y", 0.8628, 0.6252, 0.7545], ["O", 0.6178, 0.0031, 0.7778], ["Y", 0.0676, 0.8724, 0.9344], ["O", 0.1509, 0.3126, 0.8341], ["O", 0.2198, 0.3194, 0.9601], ["Y", 0.4023, 0.6744, 0.6881], ["O", 0.961, 0.5015, 0.7379], ["O", 0.1058, 0.9124, 0.8419], ["Y", 0.383, 0.5142, 0.9378], ["O", 0.5382, 0.0182, 0.6306], ["O", 0.2255, 0.8713, 0.9619], ["O", 0.5152, 0.2477, 0.6701], ["Y", 0.8459, 0.9844, 0.7588], ["O", 0.1114, 0.4275, 0.788], ["O", 0.772, 0.468, 0.7883], ["O", 0.1902, 0.1617, 0.6849], ["O", 0.0291, 0.0989, 0.8744], ["Hf", 0.8737, 0.3251, 0.7134], ["Y", 0.7868, 0.79, 0.7039], ["O", 0.1645, 0.8338, 0.6305], ["N", 0.5171, 0.0543, 0.9127], ["O", 0.7231, 0.3757, 0.9053], ["Y", 0.629, 0.8336, 0.8146], ["O", 0.5544, 0.5352, 0.9645], ["Y", 0.5851, 0.1812, 0.846], ["O", 0.1483, 0.7557, 0.9056], ["O", 0.4594, 0.4252, 0.7756], ["Y", 0.056, 0.3806, 0.6528], ["O", 0.867, 0.8188, 0.9088], ["Y", 0.2189, 0.3258, 0.7171], ["N", 0.2291, 0.1508, 0.8025], ["N", 0.3829, 0.708, 0.7875], ["Y", 0.0441, 0.6653, 0.6618], ["O", 0.1418, 0.6199, 0.8437], ["Y", 0.8995, 0.8625, 0.8652], ["O", 0.7893, 0.594, 0.8456], ["O", 0.73, 0.1525, 0.6866], ["Y", 0.5819, 0.4983, 0.871], ["O", 0.2944, 0.1213, 0.6292], ["O", 0.2095, 0.0883, 0.9148], ["N", 0.9612, 0.8635, 0.7441], ["Y", 0.1681, 0.0097, 0.723], ["O", 0.945, 0.4786, 0.9576], ["Hf", 0.3876, 0.2138, 0.7759], ["O", 0.2066, 0.5993, 0.6674], ["Y", 0.6974, 0.6601, 0.6406], ["N", 0.7486, 0.9249, 0.8534], ["Y", 0.7157, 0.4991, 0.9417], ["Y", 0.285, 0.5484, 0.8258], ["Y", 0.411, 0.9247, 0.7944], ["O", 0.8304, 0.1696, 0.7427], ["O", 0.4137, 0.4499, 0.6912], ["O", 0.8825, 0.7322, 0.6684], ["Y", 0.9006, 0.1582, 0.8476], ["O", 0.6554, 0.2603, 0.7344], ["O", 0.0991, 0.171, 0.751], ["Hf", 0.7189, 0.2008, 0.9175], ["O", 0.8108, 0.2937, 0.8249], ["O", 0.988, 0.0061, 0.9591], ["Y", 0.5532, 0.3629, 0.7112], ["O", 0.8642, 0.7056, 0.9606], ["O", 0.8431, 0.1999, 0.6299], ["N", 0.3039, 0.6478, 0.9578], ["N", 0.6457, 0.9768, 0.9726], ["O", 0.8726, 0.4386, 0.6787], ["Y", 0.4332, 0.8749, 0.9445], ["Y", 0.7407, 0.2445, 0.7791], ["O", 0.0523, 0.699, 0.7876], ["Y", 0.2228, 0.821, 0.8625], ["O", 0.4761, 0.5158, 0.6278], ["O", 0.174, 0.3125, 0.6286], ["O", 0.6439, 0.8443, 0.7296], ["Y", 0.7317, 0.9943, 0.6558], ["O", 0.5255, 0.1816, 0.7984], ["Y", 0.2233, 0.1672, 0.8499], ["O", 0.3105, 0.5675, 0.7303], ["Hf", 0.1031, 0.2362, 0.7919], ["O", 0.4461, 0.8986, 0.6915], ["Y", 0.5125, 0.6459, 0.756], ["N", 0.7215, 0.4828, 0.6205], ["O", 0.2787, 0.9851, 0.7654], ["Y", 0.3684, 0.9967, 0.6585], ["N", 0.4484, 0.9348, 0.8429], ["Y", 0.4334, 0.2092, 0.9116], ["O", 0.8486, 0.1164, 0.9244], ["O", 0.9986, 0.5066, 0.6267], ["Y", 0.929, 0.5319, 0.8235], ["Y", 0.6292, 0.5396, 0.8075], ["O", 0.6196, 0.7627, 0.67], ["O", 0.176, 0.4202, 0.9115], ["Y", 0.3569, 0.3182, 0.6525], ["Y", 0.0816, 0.1948, 0.9231], ["O", 0.6863, 0.5796, 0.7256], ["O", 0.5507, 0.7916, 0.9186], ["N", 0.5052, 0.5999, 0.8389], ["N", 0.9178, 0.0746, 0.8017], ["Y", 0.1721, 0.5984, 0.7613], ["O", 0.0431, 0.3306, 0.6982], ["N", 0.8287, 0.8875, 0.6216], ["O", 0.7317, 0.1545, 0.8762], ["N", 0.7087, 0.7347, 0.7847], ["Y", 0.0472, 0.9748, 0.6563], ["Y", 0.7666, 0.8976, 0.9391], ["Y", 0.6033, 0.0256, 0.723], ["O", 0.3612, 0.2225, 0.7333], ["O", 0.894, 0.991, 0.6814], ["O", 0.6303, 0.2901, 0.9598], ["Y", 0.7193, 0.3061, 0.6486], ["Y", 0.5818, 0.9166, 0.8794], ["O", 0.5135, 0.4438, 0.9135], ["Y", 0.0806, 0.9154, 0.7915], ["N", 0.4525, 0.2633, 0.8643]]}, "structure_after_r2scan": {"lattice_angstrom": [[9.567, 5.524, 0.0], [-9.567, 5.524, 0.0], [0.0, 0.0, 47.623]], "sites_fractional": [["Ga", 0.0032, 0.5022, 0.5885], ["Ga", 0.1664, 0.8339, 0.5917], ["Ga", 0.972, 0.9818, 0.5897], ["Ga", 0.1645, 0.3255, 0.5898], ["Ga", 0.3374, 0.6674, 0.5832], ["Ga", 0.3219, 0.1546, 0.5906], ["Ga", 0.4956, 0.4986, 0.59], ["Ga", 0.6893, 0.8433, 0.5894], ["Ga", 0.5077, 0.0081, 0.5919], ["Ga", 0.6705, 0.3558, 0.5882], ["Ga", 0.8265, 0.6425, 0.5889], ["Ga", 0.8358, 0.1781, 0.5903], ["N", 0.1719, 0.6715, 0.5759], ["N", 0.3357, 0.9961, 0.5769], ["N", 0.1539, 0.1525, 0.5769], ["N", 0.3291, 0.4963, 0.5752], ["N", 0.5097, 0.837, 0.5785], ["N", 0.4881, 0.3281, 0.5763], ["N", 0.6666, 0.6645, 0.5761], ["N", 0.831, 0.0146, 0.5729], ["N", 0.6676, 0.1785, 0.5773], ["N", 0.8431, 0.4974, 0.5713], ["N", 0.9942, 0.8238, 0.5772], ["N", 0.0052, 0.3363, 0.5759], ["Ga", 0.1653, 0.6675, 0.5345], ["Ga", 0.3338, 0.9995, 0.5357], ["Ga", 0.1646, 0.1642, 0.5356], ["Ga", 0.3326, 0.4977, 0.5341], ["Ga", 0.5036, 0.8363, 0.5351], ["Ga", 0.4978, 0.3319, 0.5352], ["Ga", 0.6668, 0.6661, 0.535], ["Ga", 0.8339, 0.0028, 0.5335], ["Ga", 0.6677, 0.169, 0.5358], ["Ga", 0.8345, 0.5, 0.5325], ["Ga", 0.9993, 0.8318, 0.5356], ["Ga", 0.0002, 0.3332, 0.5351], ["N", 0.0, 0.5, 0.5212], ["N", 0.1667, 0.8333, 0.5212], ["N", 0.0, 0.0, 0.5212], ["N", 0.1667, 0.3333, 0.5212], ["N", 0.3333, 0.6667, 0.5212], ["N", 0.3333, 0.1667, 0.5212], ["N", 0.5, 0.5, 0.5212], ["N", 0.6667, 0.8333, 0.5212], ["N", 0.5, 0.0, 0.5212], ["N", 0.6667, 0.3333, 0.5212], ["N", 0.8333, 0.6667, 0.5212], ["N", 0.8333, 0.1667, 0.5212], ["Ga", 0.0, 0.5, 0.4801], ["Ga", 0.1667, 0.8333, 0.4801], ["Ga", 0.0, 0.0, 0.4801], ["Ga", 0.1667, 0.3333, 0.4801], ["Ga", 0.3333, 0.6667, 0.4801], ["Ga", 0.3333, 0.1667, 0.4801], ["Ga", 0.5, 0.5, 0.4801], ["Ga", 0.6667, 0.8333, 0.4801], ["Ga", 0.5, 0.0, 0.4801], ["Ga", 0.6667, 0.3333, 0.4801], ["Ga", 0.8333, 0.6667, 0.4801], ["Ga", 0.8333, 0.1667, 0.4801], ["N", 0.1667, 0.6667, 0.4666], ["N", 0.3333, 1.0, 0.4666], ["N", 0.1667, 0.1667, 0.4666], ["N", 0.3333, 0.5, 0.4666], ["N", 0.5, 0.8333, 0.4666], ["N", 0.5, 0.3333, 0.4666], ["N", 0.6667, 0.6667, 0.4666], ["N", 0.8333, 1.0, 0.4666], ["N", 0.6667, 0.1667, 0.4666], ["N", 0.8333, 0.5, 0.4666], ["N", 0.0, 0.8333, 0.4666], ["N", 1.0, 0.3333, 0.4666], ["Ga", 0.1667, 0.6667, 0.4256], ["Ga", 0.3333, 1.0, 0.4256], ["Ga", 0.1667, 0.1667, 0.4256], ["Ga", 0.3333, 0.5, 0.4256], ["Ga", 0.5, 0.8333, 0.4256], ["Ga", 0.5, 0.3333, 0.4256], ["Ga", 0.6667, 0.6667, 0.4256], ["Ga", 0.8333, 1.0, 0.4256], ["Ga", 0.6667, 0.1667, 0.4256], ["Ga", 0.8333, 0.5, 0.4256], ["Ga", 0.0, 0.8333, 0.4256], ["Ga", 1.0, 0.3333, 0.4256], ["N", 0.0, 0.5, 0.4121], ["N", 0.1667, 0.8333, 0.4121], ["N", 0.0, 0.0, 0.4121], ["N", 0.1667, 0.3333, 0.4121], ["N", 0.3333, 0.6667, 0.4121], ["N", 0.3333, 0.1667, 0.4121], ["N", 0.5, 0.5, 0.4121], ["N", 0.6667, 0.8333, 0.4121], ["N", 0.5, 0.0, 0.4121], ["N", 0.6667, 0.3333, 0.4121], ["N", 0.8333, 0.6667, 0.4121], ["N", 0.8333, 0.1667, 0.4121], ["Ga", 0.0, 0.5, 0.371], ["Ga", 0.1667, 0.8333, 0.371], ["Ga", 0.0, 0.0, 0.371], ["Ga", 0.1667, 0.3333, 0.371], ["Ga", 0.3333, 0.6667, 0.371], ["Ga", 0.3333, 0.1667, 0.371], ["Ga", 0.5, 0.5, 0.371], ["Ga", 0.6667, 0.8333, 0.371], ["Ga", 0.5, 0.0, 0.371], ["Ga", 0.6667, 0.3333, 0.371], ["Ga", 0.8333, 0.6667, 0.371], ["Ga", 0.8333, 0.1667, 0.371], ["N", 0.1667, 0.6667, 0.3576], ["N", 0.3333, 1.0, 0.3576], ["N", 0.1667, 0.1667, 0.3576], ["N", 0.3333, 0.5, 0.3576], ["N", 0.5, 0.8333, 0.3576], ["N", 0.5, 0.3333, 0.3576], ["N", 0.6667, 0.6667, 0.3576], ["N", 0.8333, 1.0, 0.3576], ["N", 0.6667, 0.1667, 0.3576], ["N", 0.8333, 0.5, 0.3576], ["N", 0.0, 0.8333, 0.3576], ["N", 1.0, 0.3333, 0.3576], ["H", 0.3333, 1.0, 0.3362], ["H", 0.1667, 0.1667, 0.3362], ["H", 0.3333, 0.5, 0.3362], ["H", 0.5, 0.8333, 0.3362], ["H", 0.6667, 0.6667, 0.3362], ["H", 0.6667, 0.1667, 0.3362], ["H", 0.8333, 0.5, 0.3362], ["H", 0.0, 0.8333, 0.3362], ["H", 1.0, 0.3333, 0.3362], ["Ga", 0.9892, 0.4942, 0.9962], ["Ga", 0.1755, 0.8351, 0.9992], ["Ga", 0.0009, 0.0013, 0.9984], ["Ga", 0.1726, 0.3312, 0.997], ["Ga", 0.321, 0.6577, 0.9975], ["Ga", 0.3362, 0.1672, 0.0066], ["Ga", 0.5072, 0.5089, 0.0016], ["Ga", 0.6582, 0.8438, 0.0024], ["Ga", 0.5191, 0.9992, 0.0033], ["Ga", 0.6641, 0.3292, 0.9985], ["Ga", 0.8411, 0.6784, 0.9989], ["Ga", 0.817, 0.148, 0.999], ["N", 0.1567, 0.6598, 0.0126], ["N", 0.346, 0.0034, 0.0134], ["N", 0.1671, 0.1643, 0.0134], ["N", 0.3326, 0.4981, 0.0131], ["N", 0.4839, 0.8198, 0.0163], ["N", 0.5021, 0.3361, 0.0136], ["N", 0.6741, 0.6802, 0.0137], ["N", 0.838, 0.9991, 0.0147], ["N", 0.6715, 0.1737, 0.0153], ["N", 0.8277, 0.5014, 0.012], ["N", 0.0105, 0.8408, 0.0128], ["N", 0.9959, 0.3251, 0.0092], ["Ga", 0.1653, 0.665, 0.0534], ["Ga", 0.3345, 0.9985, 0.055], ["Ga", 0.1645, 0.1665, 0.0547], ["Ga", 0.3328, 0.5005, 0.0538], ["Ga", 0.4971, 0.8301, 0.0559], ["Ga", 0.5023, 0.3353, 0.055], ["Ga", 0.6689, 0.6694, 0.0544], ["Ga", 0.8346, 0.0003, 0.055], ["Ga", 0.6682, 0.1687, 0.0555], ["Ga", 0.8333, 0.5006, 0.0532], ["Ga", 0.0013, 0.8344, 0.0538], ["Ga", 0.9994, 0.3325, 0.0524], ["N", 0.0, 0.5, 0.068], ["N", 0.1667, 0.8333, 0.068], ["N", 0.0, 0.0, 0.068], ["N", 0.1667, 0.3333, 0.068], ["N", 0.3333, 0.6667, 0.068], ["N", 0.3333, 0.1667, 0.068], ["N", 0.5, 0.5, 0.068], ["N", 0.6667, 0.8333, 0.068], ["N", 0.5, 0.0, 0.068], ["N", 0.6667, 0.3333, 0.068], ["N", 0.8333, 0.6667, 0.068], ["N", 0.8333, 0.1667, 0.068], ["Ga", 0.0, 0.5, 0.1091], ["Ga", 0.1667, 0.8333, 0.1091], ["Ga", 0.0, 0.0, 0.1091], ["Ga", 0.1667, 0.3333, 0.1091], ["Ga", 0.3333, 0.6667, 0.1091], ["Ga", 0.3333, 0.1667, 0.1091], ["Ga", 0.5, 0.5, 0.1091], ["Ga", 0.6667, 0.8333, 0.1091], ["Ga", 0.5, 0.0, 0.1091], ["Ga", 0.6667, 0.3333, 0.1091], ["Ga", 0.8333, 0.6667, 0.1091], ["Ga", 0.8333, 0.1667, 0.1091], ["N", 0.1667, 0.6667, 0.1225], ["N", 0.3333, 1.0, 0.1225], ["N", 0.1667, 0.1667, 0.1225], ["N", 0.3333, 0.5, 0.1225], ["N", 0.5, 0.8333, 0.1225], ["N", 0.5, 0.3333, 0.1225], ["N", 0.6667, 0.6667, 0.1225], ["N", 0.8333, 1.0, 0.1225], ["N", 0.6667, 0.1667, 0.1225], ["N", 0.8333, 0.5, 0.1225], ["N", 0.0, 0.8333, 0.1225], ["N", 1.0, 0.3333, 0.1225], ["Ga", 0.1667, 0.6667, 0.1636], ["Ga", 0.3333, 1.0, 0.1636], ["Ga", 0.1667, 0.1667, 0.1636], ["Ga", 0.3333, 0.5, 0.1636], ["Ga", 0.5, 0.8333, 0.1636], ["Ga", 0.5, 0.3333, 0.1636], ["Ga", 0.6667, 0.6667, 0.1636], ["Ga", 0.8333, 1.0, 0.1636], ["Ga", 0.6667, 0.1667, 0.1636], ["Ga", 0.8333, 0.5, 0.1636], ["Ga", 0.0, 0.8333, 0.1636], ["Ga", 1.0, 0.3333, 0.1636], ["N", 0.0, 0.5, 0.177], ["N", 0.1667, 0.8333, 0.177], ["N", 0.0, 0.0, 0.177], ["N", 0.1667, 0.3333, 0.177], ["N", 0.3333, 0.6667, 0.177], ["N", 0.3333, 0.1667, 0.177], ["N", 0.5, 0.5, 0.177], ["N", 0.6667, 0.8333, 0.177], ["N", 0.5, 0.0, 0.177], ["N", 0.6667, 0.3333, 0.177], ["N", 0.8333, 0.6667, 0.177], ["N", 0.8333, 0.1667, 0.177], ["Ga", 0.0, 0.5, 0.2181], ["Ga", 0.1667, 0.8333, 0.2181], ["Ga", 0.0, 0.0, 0.2181], ["Ga", 0.1667, 0.3333, 0.2181], ["Ga", 0.3333, 0.6667, 0.2181], ["Ga", 0.3333, 0.1667, 0.2181], ["Ga", 0.5, 0.5, 0.2181], ["Ga", 0.6667, 0.8333, 0.2181], ["Ga", 0.5, 0.0, 0.2181], ["Ga", 0.6667, 0.3333, 0.2181], ["Ga", 0.8333, 0.6667, 0.2181], ["Ga", 0.8333, 0.1667, 0.2181], ["N", 0.1667, 0.6667, 0.2316], ["N", 0.3333, 1.0, 0.2316], ["N", 0.1667, 0.1667, 0.2316], ["N", 0.3333, 0.5, 0.2316], ["N", 0.5, 0.8333, 0.2316], ["N", 0.5, 0.3333, 0.2316], ["N", 0.6667, 0.6667, 0.2316], ["N", 0.8333, 1.0, 0.2316], ["N", 0.6667, 0.1667, 0.2316], ["N", 0.8333, 0.5, 0.2316], ["N", 0.0, 0.8333, 0.2316], ["N", 1.0, 0.3333, 0.2316], ["H", 0.3333, 1.0, 0.253], ["H", 0.1667, 0.1667, 0.253], ["H", 0.3333, 0.5, 0.253], ["H", 0.5, 0.8333, 0.253], ["H", 0.6667, 0.6667, 0.253], ["H", 0.6667, 0.1667, 0.253], ["H", 0.8333, 0.5, 0.253], ["H", 0.0, 0.8333, 0.253], ["H", 1.0, 0.3333, 0.253], ["O", 0.1644, 0.905, 0.6848], ["Y", 0.1213, 0.5776, 0.9294], ["Y", 0.8638, 0.6323, 0.7538], ["O", 0.6101, 0.0142, 0.7746], ["Y", 0.0698, 0.8814, 0.934], ["O", 0.1456, 0.3188, 0.8336], ["O", 0.2191, 0.3228, 0.9603], ["Y", 0.4027, 0.6813, 0.6882], ["O", 0.9615, 0.5088, 0.7374], ["O", 0.1026, 0.9197, 0.8417], ["Y", 0.3792, 0.5162, 0.9377], ["O", 0.5367, 0.0258, 0.6306], ["O", 0.2234, 0.874, 0.962], ["O", 0.5134, 0.2528, 0.6701], ["Y", 0.8347, 0.985, 0.76], ["O", 0.1084, 0.4373, 0.7878], ["O", 0.771, 0.4752, 0.7872], ["O", 0.1887, 0.17, 0.6843], ["O", 0.0281, 0.1091, 0.8746], ["Hf", 0.8739, 0.3319, 0.7132], ["Y", 0.7859, 0.7973, 0.7043], ["O", 0.1647, 0.8387, 0.6304], ["N", 0.5205, 0.0682, 0.9141], ["O", 0.7178, 0.3852, 0.905], ["Y", 0.6128, 0.8235, 0.8171], ["O", 0.5483, 0.5333, 0.9647], ["Y", 0.5858, 0.1943, 0.8445], ["O", 0.1539, 0.7681, 0.9052], ["O", 0.4556, 0.4317, 0.7742], ["Y", 0.0542, 0.3856, 0.653], ["O", 0.8704, 0.8309, 0.9093], ["Y", 0.2201, 0.3363, 0.7171], ["N", 0.2249, 0.1578, 0.8021], ["N", 0.3799, 0.7161, 0.7876], ["Y", 0.0446, 0.6704, 0.6618], ["O", 0.1385, 0.6271, 0.8433], ["Y", 0.9024, 0.8798, 0.8658], ["O", 0.7776, 0.5849, 0.8443], ["O", 0.7295, 0.1588, 0.6859], ["Y", 0.5787, 0.5059, 0.8699], ["O", 0.2932, 0.1261, 0.6292], ["O", 0.2104, 0.0974, 0.9154], ["N", 0.9563, 0.8713, 0.744], ["Y", 0.164, 0.0198, 0.7231], ["O", 0.9548, 0.4822, 0.958], ["Hf", 0.3823, 0.2192, 0.7754], ["O", 0.2069, 0.6045, 0.6676], ["Y", 0.6972, 0.6636, 0.6412], ["N", 0.7455, 0.9322, 0.8542], ["Y", 0.7092, 0.5073, 0.9409], ["Y", 0.2759, 0.5512, 0.825], ["Y", 0.4098, 0.9335, 0.7936], ["O", 0.8313, 0.1765, 0.7422], ["O", 0.4144, 0.4582, 0.6907], ["O", 0.8835, 0.7389, 0.6686], ["Y", 0.8981, 0.1671, 0.8467], ["O", 0.6594, 0.2711, 0.7331], ["O", 0.1029, 0.1814, 0.7507], ["Hf", 0.7214, 0.2163, 0.9176], ["O", 0.8087, 0.3001, 0.8239], ["O", 0.9866, 0.0112, 0.9593], ["Y", 0.5521, 0.3708, 0.7111], ["O", 0.8655, 0.7069, 0.9605], ["O", 0.8423, 0.2024, 0.6297], ["N", 0.3084, 0.6555, 0.958], ["N", 0.646, 0.979, 0.973], ["O", 0.8745, 0.4432, 0.6779], ["Y", 0.4367, 0.8839, 0.9442], ["Y", 0.7393, 0.2532, 0.778], ["O", 0.0498, 0.7068, 0.7871], ["Y", 0.2206, 0.8282, 0.8615], ["O", 0.4758, 0.5203, 0.6276], ["O", 0.1722, 0.3172, 0.6285], ["O", 0.64, 0.8493, 0.7291], ["Y", 0.7293, 0.9977, 0.6561], ["O", 0.5241, 0.1935, 0.7978], ["Y", 0.2214, 0.1764, 0.8489], ["O", 0.3087, 0.5753, 0.7302], ["Hf", 0.0993, 0.2446, 0.791], ["O", 0.4475, 0.9055, 0.691], ["Y", 0.5093, 0.6533, 0.7561], ["N", 0.7209, 0.4859, 0.6205], ["O", 0.2753, 0.9932, 0.7654], ["Y", 0.3669, 0.0034, 0.659], ["N", 0.4484, 0.9465, 0.8426], ["Y", 0.4339, 0.2182, 0.91], ["O", 0.8505, 0.1311, 0.9249], ["O", 0.0016, 0.5133, 0.6264], ["Y", 0.9263, 0.537, 0.8224], ["Y", 0.6254, 0.5415, 0.8062], ["O", 0.6184, 0.7677, 0.6695], ["O", 0.1777, 0.4295, 0.9119], ["Y", 0.3542, 0.3228, 0.6526], ["Y", 0.0816, 0.2034, 0.9226], ["O", 0.6864, 0.5872, 0.7251], ["O", 0.5538, 0.8076, 0.9181], ["N", 0.4988, 0.6019, 0.838], ["N", 0.9166, 0.0856, 0.8016], ["Y", 0.1717, 0.6084, 0.761], ["O", 0.043, 0.3371, 0.6981], ["N", 0.8293, 0.8905, 0.6216], ["O", 0.7333, 0.1699, 0.8761], ["N", 0.7021, 0.7416, 0.7853], ["Y", 0.0456, 0.9796, 0.6566], ["Y", 0.7683, 0.9118, 0.9381], ["Y", 0.6026, 0.033, 0.7231], ["O", 0.3603, 0.2287, 0.7325], ["O", 0.8925, 0.9969, 0.6812], ["O", 0.6441, 0.3019, 0.9598], ["Y", 0.7155, 0.3043, 0.6492], ["Y", 0.5825, 0.9355, 0.8796], ["O", 0.5118, 0.4528, 0.9129], ["Y", 0.0765, 0.9219, 0.7912], ["N", 0.4496, 0.2707, 0.8634]]}, "definitions": "The barrier for holes is the channel's valence edge less the insulator's, and that for electrons is the insulator's conduction edge less the channel's. By our own rule, the glass's valence edge passes over one filled level for every 20 anions, which in oxides usually puts it 0.2 to 0.7 eV under the highest, and with nitrogen can put it further. Its conduction edge passes over up to as many empty levels that are spread over fewer than ten atoms.", "run_times": ["r²SCAN and HSE06 on the channel's crystal (4 atoms): 11 s on 16 vCPUs (Intel Xeon).", "melt, quench and vibrations of the glass with PET-MAD, 6 runs (99 atoms): 1,020 to 1,263 s each on 4 vCPUs (Intel Xeon).", "r²SCAN relaxation of the glass in the DFT code, 6 runs (99 atoms): 107 to 675 s each on 16 vCPUs (AMD EPYC, Intel Xeon).", "levels of the glass in the DFT code, once with HSE06 and twice with dielectric-dependent PBE0, 6 runs (99 atoms): 338 to 445 s each on 16 vCPUs (AMD EPYC, Intel Xeon).", "melt and quench of the insulator on the channel with PET-MAD, 10 runs (282 atoms): 803 to 6,969 s each on 16 vCPUs (AMD EPYC, Intel Xeon).", "r²SCAN relaxation of the stack in the DFT code, 10 runs (372 atoms): 495 to 2,104 s each on 16 vCPUs (AMD EPYC, Intel Xeon)."]}